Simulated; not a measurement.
{"formula": "Sr3Ge5", "space_group": "P-62m", "property": "electric field gradients and quadrupole couplings", "method": {"name": "r²SCAN", "program": "dft", "known_error": "In our tests on 74 crystals, 83 quadrupole couplings of various elements lay typically 10% from the measured ones, and within 25% four times in five, though small ones can be far off."}, "notes": ["The gradients are for atoms at rest. Vzz is the tensor's principal value of largest size. A coupling is the size of eQVzz/h, for the isotope's tabulated quadrupole moment Q (Stone, IAEA, INDC(NDS)-0833, 2021). A site's number counts its element's sites in the structure's order."], "caution": "Some of these results are doubtful; see the notes after them.", "values": {"sites": {"Sr": {"Vzz_1e21_V_per_m2": 2.23, "asymmetry": 0.91, "isotope": "87Sr", "quadrupole_coupling_size_MHz": 16.5, "highest_NQR_line_MHz": 2.55}, "Ge1": {"Vzz_1e21_V_per_m2": -4.0, "asymmetry": 0.0, "Vzz_axis": "along c", "isotope": "73Ge", "quadrupole_coupling_size_MHz": 18.9, "highest_NQR_line_MHz": 3.16}, "Ge2": {"Vzz_1e21_V_per_m2": -10.7, "asymmetry": 0.55, "Vzz_axis": "along c", "isotope": "73Ge", "quadrupole_coupling_size_MHz": 50.5, "highest_NQR_line_MHz": 8.21}}}, "structure": {"cell": {"a": 7.354, "c": 4.589}, "sites": [["Sr", "3f", 0.3365, 0, 0], ["Ge", "2d", "1/3", "2/3", 0.5], ["Ge", "3g", 0.6822, 0, 0.5]], "relaxed_in": "r²SCAN", "starting_structure": "a guess, made by putting other elements into another crystal's structure, and relaxing or resizing it with learned potentials"}, "ground_state": {"method": "r²SCAN", "program": "dft", "energy_above_hull_meV_per_atom": 18, "magnetic_order": "none"}, "notes_on_the_results": {"notes": ["By Löwdin's projections, Ge1's p orbital along the axis of Vzz holds 1.09 electrons, and the two across it 0.88 each on average; Ge2's p orbital along the axis of Vzz holds 1.14 electrons, and the two across it 0.86 each on average. These counts move charge from anions to cations, so they compare only between sites with like neighbours, and to about 0.03 electron. In our tests such counts followed large changes of a gradient, but not always those of about 10%.", "At Sr, a coarser mesh of k-points may change the gradient by up to a quarter, or by 0.04 × 10²¹ V/m² where it is small.", "Where the asymmetry is near 1, Vzz's sign and axis say little.", "The remaining notes are on the crystal's structure and ground state.", "Learned potentials relaxed some other structures of this formula and put them higher, and DFT didn't calculate them, so one may still be lower."]}, "run_times": {"this_property": ["r²SCAN single point with electric field gradients (8 atoms, 2,178 k-points): 11 s on 16 vCPUs (AMD EPYC).", "r²SCAN single point with electric field gradients (8 atoms, 1,134 k-points): 32 s on 4 vCPUs (AMD EPYC).", "r²SCAN single point (8 atoms, 539 k-points): 27 s on 4 vCPUs (AMD EPYC).", "Together these used 6.9 vCPU-minutes."]}}